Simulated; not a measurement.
{"formula": "CuBSe2", "space_group": "Pna2_1", "property": "relaxed structure and formation energy", "method": {"name": "r²SCAN", "program": "dft", "known_error": "On compounds other than oxides and halides in our tests, it missed measured formation enthalpies by 0.06 eV per atom and volumes by 1.6% on average. Its competing phases and elements may have used any of our builds. Put on one zero, their energies agreed within 0.13 meV per atom in nine of ten, but about one magnetic run in fifty ended in another state."}, "notes": ["A learned potential took the relaxation's first steps, and DFT finished it. No distortion of lower symmetry was looked for, except any that an order of spins or orbitals brings, so the crystal may be unstable against one.", "The hull is built from a list of measured and predicted phases of these elements, in the same method. Most of those were relaxed by a learned potential and then loosely by DFT, which in a few left the potential's cell as it was.", "In our tests the cohesive energies of 22 transition metals missed by 0.4 eV per atom on average, and a compound carries its elements' errors in proportion.", "A label such as Se1 counts that element's sites, in the structure's order.", "The formation energy is relative to fcc Cu, α-rhombohedral B and trigonal Se.", "r²SCAN puts Cu's and Ag's filled d levels too high, so such a compound's gap is typically 0.6 to 1.1 eV too narrow, and can close."], "structure": {"cell": {"a": 6.137, "b": 7.381, "c": 5.986}, "sites": [["Cu", "4a", 0.0876, 0.1257, 0], ["B", "4a", 0.0647, 0.6266, 0.0084], ["Se", "4a", 0.0577, 0.6044, 0.6558], ["Se", "4a", 0.1072, 0.144, 0.607]], "relaxed_in": "r²SCAN", "before_relaxation": {"source": "a calculated one from the Alexandria database", "space_group": "Pna2_1", "cell": {"a": 6.179, "b": 7.444, "c": 6.028}, "sites": [["Cu", "4a", 0.0882, 0.1259, 0], ["B", "4a", 0.0639, 0.6266, 0.0086], ["Se", "4a", 0.0568, 0.6039, 0.6565], ["Se", "4a", 0.108, 0.1444, 0.6059]]}}, "values": {"formation_energy_eV_per_atom": -0.184, "energy_above_hull_meV_per_atom": 44, "cohesive_energy_eV_per_atom": 3.97, "band_gap_eV": 1.86, "gap_is_direct": false, "least_direct_gap_eV": 2.13, "density_g_per_cm3": 5.69, "volume_Å3_per_atom": 16.95, "magnetic_order": "none", "dimensions_of_bonding": 3, "is_polar": true, "nearest_neighbours_Å": {"B–Se": 2.06, "Cu–Se": 2.36}, "neighbours": {"Cu": "4 Se (1 at 2.36, 2 at 2.37 and 1 at 2.41 Å) [CuSe₄ tetrahedron, angles 104 to 114°]", "B": "4 Se at 2.06 to 2.12 Å", "Se1": "2 B at 2.06 and 2.12 Å (120° apart) and 2 Cu at 2.37 Å", "Se2": "2 B at 2.08 and 2.10 Å (117° apart) and 2 Cu at 2.36 and 2.41 Å"}, "shortest_distances_of_other_pairs_Å": {"Cu–Cu": 3.58}, "lowest_mixture_of_other_formulas": [{"formula": "Cu3BSe4", "space_group": "I-42m", "share_of_atoms": 0.667, "formation_energy_eV_per_atom": -0.224, "structure_is_from": "Alexandria"}, {"formula": "BSe", "space_group": "C2/m", "share_of_atoms": 0.333, "formation_energy_eV_per_atom": -0.238, "structure_is_from": "our own calculations"}], "energy_above_that_mixture_meV_per_atom": 44}, "notes_on_the_results": {"notes": ["Through its 4 Se, Cu shares corners with 4 Cu (Cu–Se–Cu 98 to 101°) and 8 B. Through its 4 Se, B shares corners with 8 Cu and 4 B (B–Se–B 117 to 120°).", "Another structure of this formula, one from the Materials Project in space group I-42d, lies 2 meV per atom below the crystal, which counts as a tie, and has nearly the same volume.", "No moments survive from a start with parallel spins.", "The band gap is indirect, from Γ to a point near k = (0, 0, 0.33). The least direct gap lies at a point near k = (0, 0, 0.3). Here k is in the reciprocal axes of the conventional cell."]}, "run_times": {"relaxation_and_ground_state": ["The learned potential PET-MAD, first guess at the structure, which DFT may not use (16 atoms): 12 s on 4 vCPUs (AMD EPYC).", "r²SCAN single point, 2 runs (16 atoms): 37 s (36 k-points, spin-polarised) and 44 s (150 k-points) on 4 vCPUs (AMD EPYC).", "r²SCAN relaxation (16 atoms, 36 k-points, 5 steps): 26 s on 4 vCPUs (AMD EPYC).", "r²SCAN single point with band energies (16 atoms, 36 k-points, bands at 72 k-points): 18 s on 16 vCPUs (AMD EPYC).", "r²SCAN single point with band energies, 2 runs (16 atoms, 36 k-points): 21 s (bands at 7 k-points) and 31 s (bands at 32 k-points) on 4 vCPUs (AMD EPYC).", "Together these used 16 vCPU-minutes."]}}